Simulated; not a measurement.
{"series": "Splitting the dimer of GaBrZ2, in the gas", "what_changes": "the ligand Z", "about": "These values are gathered from the members' own records, and the series may have further members that aren't given here. A pair of members is compared in the methods that have both. The methods disagree on it if two put it in opposite orders, each by more than any stated margin, and it's otherwise too close to tell if one is within that margin. Signs are counted likewise. A percentage is null where the mean size is within the margin. Agreement between methods doesn't show that they're right.", "quantities": [{"quantity": "the reaction's enthalpy at 298 K, in kJ/mol", "methods_and_checks": ["Single points, in Gaussian bases, on PBE0-D3(BJ) structures, with shared vibrational and spin–orbit terms. CCSD(T) is in a triple-zeta basis, with MP2's correction to quadruple zeta. A member may never have been made. The check that follows covers only the members that are marked as within it. On 20 measured enthalpies of splitting dimers (halides of Li, Na, K, Al, Ga, In, Sn and Fe, and Al2Me6), ωB97M-V is off by a mean of 5 kJ/mol (3.1%), and passes the marks that were set beforehand."], "members": [{"member": "GaH2Br (Z = H)", "note": "The dimer is bridged by 2 Br.", "ωB97M-V": 98.4, "PBE0-D3(BJ)": 103.2, "r²SCAN-D4": 105.1, "ωB97M(2)": 99.9, "CCSD(T)": 101.2}, {"member": "GaMe2Br (Z = Me)", "note": "It's within the check. The dimer is bridged by 2 Br.", "ωB97M-V": 100.0, "PBE0-D3(BJ)": 102.3, "r²SCAN-D4": 102.7, "ωB97M(2)": 101.0, "CCSD(T)": 103.5}, {"member": "GaCl2Br (Z = Cl)", "note": "It's within the check. The dimer is bridged by 2 Cl.", "ωB97M-V": 92.1, "PBE0-D3(BJ)": 93.9, "r²SCAN-D4": 94.4, "ωB97M(2)": 93.8, "CCSD(T)": 93.0}], "agreement": {"margin": 4.0, "all methods": {"on_each_member's_sign": {"agree": 3, "disagree": 0}, "on_each_pair's_order": {"agree": 2, "disagree": 0, "too_close_to_tell": 1}}, "PBE0-D3(BJ) against ωB97M-V": {"on_each_member's_sign": {"agree": 3, "disagree": 0}, "on_each_pair's_order": {"agree": 2, "disagree": 0, "too_close_to_tell": 1}, "mean_difference": 2.97, "mean_absolute_difference_as_percent_of_the_mean_size": 3.1, "mean_absolute_difference_in_changes_between_members_as_percent_of_their_mean_size": 38.0}, "r²SCAN-D4 against ωB97M-V": {"on_each_member's_sign": {"agree": 3, "disagree": 0}, "on_each_pair's_order": {"agree": 2, "disagree": 0, "too_close_to_tell": 1}, "mean_difference": 3.9, "mean_absolute_difference_as_percent_of_the_mean_size": 4.0, "mean_absolute_difference_in_changes_between_members_as_percent_of_their_mean_size": 55.7}, "ωB97M(2) against ωB97M-V": {"on_each_member's_sign": {"agree": 3, "disagree": 0}, "on_each_pair's_order": {"agree": 2, "disagree": 0, "too_close_to_tell": 1}, "mean_difference": 1.4, "mean_absolute_difference_as_percent_of_the_mean_size": 1.4, "mean_absolute_difference_in_changes_between_members_as_percent_of_their_mean_size": 8.9}, "CCSD(T) against ωB97M-V": {"on_each_member's_sign": {"agree": 3, "disagree": 0}, "on_each_pair's_order": {"agree": 2, "disagree": 0, "too_close_to_tell": 1}, "mean_difference": 2.4, "mean_absolute_difference_as_percent_of_the_mean_size": 2.5, "mean_absolute_difference_in_changes_between_members_as_percent_of_their_mean_size": 32.9}}}]}